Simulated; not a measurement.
{"formula": "Mn2Pd4Cu3", "space_group": "C2/m", "property": "orbital make-up of the electronic states", "method": {"name": "r²SCAN, with Löwdin's projections of the states", "program": "our DFT code", "known_error": "In our tests on 61 crystals, our DFT code and VASP agreed within 0.05 eV on a centre and 1 point on a share nine times in ten, but another choice of orbitals often changes a share by 10 to 60% of itself, and typically moves a centre by 0.1 eV, or by 0.3 for an early metal's d and 0.7 for a metal's p."}, "notes": ["Our DFT code projects the states on free atoms' orbitals, made orthogonal by Löwdin's method, and our own script averages over energy, so counts and shares are approximate.", "A shell's centre is the mean energy of the middle 80% of its filled states, over all its element's atoms, and its marks are the means around their 10% and 90% points. Its count includes its share of the bonds, so a formally empty shell has one too.", "Energies are from the Fermi level, and states are counted down to −12 eV. A shell may have gaps between its marks, so its centre is a mean and needn't be a level. Weight in a distant band can pull a mark far out, and the centre too.", "Densities of states are of both spins, and are converged to about 5%, except beside narrow peaks and in dips. Those at the Fermi level are averaged over about 0.1 eV, so beside a steep edge they take in its tail.", "The remaining notes are on the crystal's structure and ground state.", "r²SCAN can give a metal moments that are too large, or that the real one lacks, and can choose the wrong order."], "caution": "Some of these results are doubtful; see the notes after them.", "structure": {"cell": {"a": 8.292, "b": 3.879, "c": 8.019, "beta": 106.29}, "sites": [["Mn", "4i", 0.3257, 0, 0.7758], ["Pd", "4i", 0.0137, 0, 0.3374], ["Pd", "4i", 0.3372, 0, 0.1133], ["Cu", "2a", 0, 0, 0], ["Cu", "4i", 0.3396, 0, 0.449]], "relaxed_in": "r²SCAN", "starting_structure": "a calculated one from the Alexandria database"}, "values": {"filled_shells": {"Mn 3d": {"electrons_per_atom": 5.5, "centre_eV": -3.16, "lower_mark_eV": -4.9, "upper_mark_eV": -1.3}, "Pd 4d": {"electrons_per_atom": 9.4, "centre_eV": -3.07, "lower_mark_eV": -4.9, "upper_mark_eV": -1.1}, "Cu 3d": {"electrons_per_atom": 9.8, "centre_eV": -2.56, "lower_mark_eV": -4.2, "upper_mark_eV": -1.4}}, "states_at_the_fermi_level_per_eV_per_atom": 0.27, "mean_states_per_eV_per_atom_in_ranges_from_the_fermi_level": {"−1.5 to 0 eV": 0.98, "−0.3 to 0 eV": 0.28, "0 to 0.3 eV": 0.3, "0 to 1.5 eV": 0.34}, "shares_at_the_fermi_level_percent": {"Pd 4d": 24, "Mn 3d": 16, "Cu 3d": 10, "the rest": 51}, "states_at_the_fermi_level_per_eV_per_atom_of_its_element": {"Mn 3d": 0.19, "Pd 4d": 0.14, "Cu 3d": 0.077}}, "ground_state": {"method": "r²SCAN", "program": "our DFT code", "energy_above_hull_meV_per_atom": 29, "magnetic_order": "antiferromagnetic"}, "notes_on_the_results": {"notes": ["Within 1.5 eV of the Fermi level the density of states, per eV and atom and averaged over about 0.1 eV, is highest (2.06) at the lower end of that range. Within 1.5 eV of the Fermi level it is lowest (0.27) at the Fermi level.", "The rest of the states lies in shells that aren't named, such as most elements' outer s, or in no orbital, as between the atoms. At the Fermi level it is so large that the named shells are a poor description. Most metals' empty p shells aren't projected on, so their neighbours' counts and shares take in part of that weight."]}, "run_times": {"this_property": ["Our DFT code, r²SCAN single point with density of states (18 atoms, 500 k-points, 2,592-point k-mesh for the density of states, spin-polarised): 4.1 min on 16 vCPUs (AMD EPYC)."]}}